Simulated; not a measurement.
{"formula": "CoAs3", "space_group": "Im-3", "property": "the optical frequencies, with the atoms that move in each", "method": {"name": "lattice dynamics at Γ, starting from the crystal as relaxed in PBE+U (U = 3.32 eV on Co)", "program": "our DFT code", "run_in": "PBE+U", "as_run": ["Our DFT code calculated the vibrations at Γ by perturbation theory in PBE+U, for the relaxed crystal."], "in_general": "The harmonic frequencies at the zone centre of the primitive cell are calculated in the ground state's own method and magnetic order, for a metal or an insulator. They leave out the longitudinal shift, anharmonicity and the rest of the zone, so they can't show that a crystal is stable. Against 15 or more crystals' measurements, r²SCAN's and HSE06's highest frequency was typically 2 or 3% off, more if soft. Our DFT code gives the force constants, or VASP the forces on displaced atoms, from which our own scripts take them. The scripts impose the crystal's symmetry and the acoustic sum rule, and find the modes."}, "notes": ["Our DFT code calculated the vibrations at Γ by perturbation theory in PBE+U, for the relaxed crystal."], "values": {"lowest_optical_vibration_at_Γ_in_cm⁻¹": 116, "highest_vibration_at_Γ_without_the_longitudinal_shift_in_cm⁻¹": 311}, "structure": {"cell": {"a": 8.266}, "sites": [["Co", "8c", 0.25, 0.25, 0.25], ["As", "24g", 0, 0.151, 0.3425]], "relaxed_in": "PBE+U (U = 3.32 eV on Co)", "starting_structure": "a measured one from the Crystallography Open Database"}, "notes_on_the_results": {"notes": ["Optical vibrations at Γ in cm⁻¹, each with the element that has the largest share of its kinetic energy: 116 (×3, 97% As), 121 (×3, 100% As), 155 (64% As), 156 (×3, 85% As), 163 (×3, 100% As), 174 (×2, 61% As), 195 (×2, 100% As), 201 (×3, 89% As), 209 (×3, 100% As), 210 (100% As), 232 (×3, 62% As), 237 (×3, 100% As), 248 (100% As), 258 (×2, 100% As), 280 (×3, 78% Co), 294 (64% Co), 295 (×3, 61% Co), 306 (×2, 61% Co), 311 (×3, 74% Co).", "Each element's frequency in cm⁻¹, if one of its atoms moved in every primitive cell, all in step, with the other atoms held, as a root mean square over sites and directions: Co 266 and As 199. The root mean square of all the frequencies at Γ, with the three acoustic ones as zero, is 218 cm⁻¹."]}, "run_times": {"this_calculation": ["Our DFT code, PBE+U DFPT Γ-point phonons with their ground state (16 atoms, 7×7×7 k-mesh): 46 min on 16 vCPUs (Intel Xeon)."]}}